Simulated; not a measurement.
{"formula": "C17H18N2S2", "space_group": "P-1", "property": "orbital make-up of the electronic states", "method": {"name": "r²SCAN+rVV10, with Löwdin's projections of the states", "program": "our DFT code", "known_error": "In our tests on 61 crystals, our DFT code and VASP agreed within 0.05 eV on a centre and 1 point on a share nine times in ten, but another choice of orbitals often changes a share by 10 to 60% of itself, and typically moves a centre by 0.1 eV, or by 0.3 for an early metal's d and 0.7 for a metal's p."}, "notes": ["Our DFT code projects the states on free atoms' orbitals, made orthogonal by Löwdin's method, and our own script averages over energy, so counts and shares are approximate.", "A shell's centre is the mean energy of the middle 80% of its filled states, over all its element's atoms, and its marks are the means around their 10% and 90% points. Its count includes its share of the bonds, so a formally empty shell has one too.", "Energies are from the valence-band top, and states are counted down to −12 eV. A shell may have gaps between its marks, so its centre is a mean and needn't be a level. Weight in a distant band can pull a mark far out, and the centre too.", "The shares of the highest filled and the lowest empty state are means over any states that are degenerate with them. Those within 0.3 eV can differ, since a flatter band nearby can outweigh that state.", "The rest of the states lies in shells that aren't named, such as most elements' outer s, or in no orbital, as between the atoms.", "The remaining notes are on the crystal's structure and ground state.", "In a crystal of molecules, the gap in r²SCAN+rVV10 was typically 35 to 45% narrower than by G₀W₀ in our tests."], "caution": "Some of these results are doubtful; see the notes after them.", "values": {"filled_shells": {"C 2p": {"electrons_per_atom": 2.9, "centre_eV": -4.82, "lower_mark_eV": -9.4, "upper_mark_eV": -1.1}, "H 1s": {"electrons_per_atom": 0.7, "centre_eV": -5.52, "lower_mark_eV": -10.2, "upper_mark_eV": -3.0}, "N 2p": {"electrons_per_atom": 3.5, "centre_eV": -4.6, "lower_mark_eV": -10.3, "upper_mark_eV": -0.8}, "S 3p": {"electrons_per_atom": 4.0, "centre_eV": -2.35, "lower_mark_eV": -6.6, "upper_mark_eV": -0.2}}, "shares_within_0.3_eV_of_the_valence_band_top_percent": {"C 2p": 50, "S 3p": 37, "N 2p": 9, "H 1s": 1, "the rest": 3}, "shares_within_0.3_eV_of_the_conduction_band_bottom_percent": {"C 2p": 81, "N 2p": 10, "S 3p": 3, "H 1s": 1, "the rest": 5}, "shares_of_the_highest_filled_state_percent": {"C 2p": 59, "S 3p": 24, "N 2p": 14, "H 1s": 1, "the rest": 2}, "shares_of_the_lowest_empty_state_percent": {"C 2p": 80, "N 2p": 9, "S 3p": 5, "H 1s": 1, "the rest": 6}}, "structure": {"cell": {"a": 8.078, "b": 9.689, "c": 10.031, "alpha": 85.46, "beta": 78.06, "gamma": 83.04}, "sites": [["C", "2i", 0.0195, 0.1726, 0.2383], ["C", "2i", 0.0304, 0.1481, 0.3748], ["C", "2i", 0.0577, 0.2026, 0.0128], ["C", "2i", 0.1018, 0.79, 0.5299], ["C", "2i", 0.1166, 0.7407, 0.8026], ["C", "2i", 0.1398, 0.1984, 0.8683], ["C", "2i", 0.1503, 0.3241, 0.7896], ["C", "2i", 0.2069, 0.0737, 0.8075], ["C", "2i", 0.229, 0.3243, 0.6528], ["C", "2i", 0.2492, 0.4606, 0.1451], ["C", "2i", 0.2418, 0.7087, 0.5688], ["C", "2i", 0.2509, 0.6827, 0.7053], ["C", "2i", 0.2806, 0.5081, 0.277], ["C", "2i", 0.2852, 0.0744, 0.6702], ["C", "2i", 0.2994, 0.0646, 0.1058], ["C", "2i", 0.2975, 0.1996, 0.5929], ["C", "2i", 0.3082, 0.9202, 0.1766], ["H", "2i", 0.1367, 0.0863, 0.4077], ["H", "2i", 0.094, 0.804, 0.4231], ["H", "2i", 0.1, 0.4209, 0.8375], ["H", "2i", 0.1363, 0.4054, 0.1624], ["H", "2i", 0.1672, 0.5703, 0.3292], ["H", "2i", 0.198, 0.9756, 0.867], ["H", "2i", 0.2316, 0.5481, 0.0717], ["H", "2i", 0.2275, 0.8564, 0.138], ["H", "2i", 0.2368, 0.4225, 0.5932], ["H", "2i", 0.2675, 0.9236, 0.2869], ["H", "2i", 0.3082, 0.4188, 0.3457], ["H", "2i", 0.3355, 0.9763, 0.6245], ["H", "2i", 0.3433, 0.6642, 0.4906], ["H", "2i", 0.3511, 0.0577, -0.0028], ["H", "2i", 0.356, 0.6173, 0.7373], ["H", "2i", 0.3591, 0.2003, 0.4859], ["H", "2i", 0.3875, 0.5711, 0.2575], ["H", "2i", 0.4385, 0.8698, 0.1555], ["N", "2i", 0.0889, 0.7241, 0.943], ["N", "2i", 0.1283, 0.1338, 0.1181], ["S", "2i", 0.4281, 0.35, 0.0527], ["S", "2i", 0.4392, 0.1701, 0.1712]], "relaxed_in": "r²SCAN+rVV10", "starting_structure": "a measured one from the Crystallography Open Database"}, "ground_state": {"method": "r²SCAN+rVV10", "program": "our DFT code", "energy_above_hull_meV_per_atom": 151, "magnetic_order": "none"}, "notes_on_the_results": {"notes": ["What a shell has below the lowest energy that is counted, as in the 2s bands of N, O and F, is left out, so its count can be short. That limit may run through a band here, so the marks and centres of H 1s and N 2p may depend on it."]}, "run_times": {"this_property": ["Our DFT code, r²SCAN+rVV10 single point with density of states (78 atoms, 36 k-points, 252-point k-mesh for the density of states): 8.3 min on 16 vCPUs (Intel Xeon)."]}}